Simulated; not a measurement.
{"formula": "SrIrGa", "space_group": "P4/nmm", "property": "optical response and colour of a metal", "method": {"name": "r²SCAN", "program": "dft", "known_error": "In our tests on 21 metals, its reflectance near 633 nm missed the measured one by 4 percentage points in the median, but by 19 to 28 in copper, TiN and AuAl₂, and in an earlier test by 38 in VN."}, "notes": ["The spectrum is that of independent particles, without local fields or spin–orbit coupling. The free electrons' damping isn't calculated, but taken as 0.1 eV. The transitions between bands are smeared by 0.1 eV, and their lifetimes, which would smooth peaks and dips, are left out.", "A reflectance is a flat surface's at normal incidence, and the colour is that of its mirror reflection in daylight. They and ε are means over polarisations. The film is free-standing and has that mean ε, and the sunlight is AM1.5G. The sphere is far smaller than the wavelength, and a value for a range is a mean over photon energy. The dip is the lowest clear local minimum from 390 to 750 nm, and its place is only rough."], "caution": "Some of these results are doubtful; see the notes after them.", "values": {"unscreened_plasma_energy_of_free_electrons_eV": null, "polarisation_of_plasmon_and_onset": "none, as they are those of the mean ε", "lowest_plasmon_eV": null, "interband_onset_eV": null, "reflectance_percent": {"450 nm": 37, "550 nm": 50, "633 nm": 54, "650 nm": 55}, "permittivity_at_633_nm": {"ε1": -2.2, "ε2": 17}, "dip_in_reflectance": {"wavelength_nm": 450, "reflectance_percent": 37}, "interband_ε2": {"0.5 eV": 2.2, "0.75 eV": 13, "1 eV": 56, "1.25 eV": 42, "1.5 eV": 25, "2 eV": 16, "3 eV": 11, "5 eV": 4.6}, "plasmonic_quality_−ε1/ε2_at_633_nm": 0.13, "colour_CIELAB": {"L*": 75, "a*": 1, "b*": 11, "C*": 11}, "sunlight_absorbed_by_an_opaque_piece_percent": 46, "daylight_through_a_10_nm_film_percent": 32, "width_of_hyperbolic_range_eV": 0.0, "absorption_of_a_small_sphere_in_water_um2_per_um3": {"400 to 700 nm": 21, "700 to 1350 nm": 4.5}, "mean_interband_ε2_from_800_to_2500_nm": 30}, "structure": {"origin_choice": 2, "cell": {"a": 4.381, "c": 7.452}, "sites": [["Sr", "2c", 0.25, 0.25, 0.3059], ["Ir", "2a", 0.75, 0.25, 0], ["Ga", "2c", 0.25, 0.25, 0.8329]], "relaxed_in": "r²SCAN", "starting_structure": "a calculated one from the Open Quantum Materials Database"}, "ground_state": {"method": "r²SCAN", "program": "dft", "energy_above_hull_meV_per_atom": 0, "magnetic_order": "none"}, "notes_on_the_results": {"notes": ["In this method it is a semimetal, whose few free carriers depend on how the Fermi level is smeared. Their plasma energy comes out about 0.8 eV (0.9 across c and 0.6 along c), which is too rough to count as a value, and the plasmon gets none either.", "Up to 8 eV, the mean ε₂ of the transitions between bands has local peaks of 61 at 1.1 eV, 6.2 at 5.5 eV and 5.3 at 6.4 eV. It is already over 1 at 0.3 eV, the lowest energy that is looked at, so no onset is given.", "At 633 nm, depending on the polarisation, it reflects 55% across c and 52% along c, a contrast of 4 points by the unrounded values.", "Between 0.5 and 5 eV, a small sphere of it in water absorbs with its most prominent peak at 4.46 eV, where its cross-section for each volume is 76 μm² per μm³ and ε is −1.6 + 3.9i for the polarisation that absorbs most. The sphere's plasmon needs ε₁ near −3.5 and a small ε₂.", "From 2.95 eV to 4.95 eV, ε₁ is negative for one polarisation and positive for another, and that is the widest of several such stretches. But to count as hyperbolic it has to be larger in size than ε₂ in both, and no such range is 0.05 eV wide. Within that stretch it comes nearest at 3.60 eV, where ε is −4.8 + 7.2i across c and 4.0 + 4.8i along c.", "The remaining notes are on the crystal's structure and ground state.", "The ground state's bands, in r²SCAN, touch or overlap only slightly, and that functional can close a real gap.", "Spin–orbit coupling takes the ground state's density of states at the Fermi level from 0.12 to 0.26 per eV per atom."]}, "run_times": {"this_property": ["r²SCAN single point with independent-particle optics (6 atoms, 392 k-points, 196-point k-mesh for the optics, 101 bands, k·p interpolation between the k-points): 46 s on 4 vCPUs (AMD EPYC)."]}}